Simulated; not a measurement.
{"formula": "LaPO4", "space_group": "P2_1/c", "property": "the elastic constants, and the bulk, shear and Young's moduli", "method": {"name": "small strains, starting from the crystal as relaxed in rVV10", "program": "VASP 6.6.1", "run_in": "rVV10", "as_run": ["VASP strained the relaxed crystal, in rVV10."], "in_general": "The cell is strained slightly along each independent direction, its atoms are relaxed, and the elastic constants are read from the stresses, in the ground state's own method and magnetic order. The moduli are Hill's means for a dense polycrystal at 0 K. They say how a perfect crystal gives at first, and nothing of when it yields or breaks. Our DFT code, VASP or ABINIT gives the forces and stresses, and our own scripts fit the constants to them. Outside our DFT code they also relax the atoms, and they correct VASP's stress for its cutoff."}, "notes": ["VASP strained the relaxed crystal, in rVV10."], "structure": {"cell": {"a": 6.58, "b": 7.135, "c": 8.364, "beta": 126.66}, "sites": [["La", "4e", 0.1801, 0.1597, 0.281], ["P", "4e", 0.3094, 0.6635, 0.1963], ["O", "4e", 0.118, 0.6681, 0.6193], ["O", "4e", 0.1964, 0.5072, 0.2517], ["O", "4e", 0.3296, 0.6074, 0.026], ["O", "4e", 0.4153, 0.2143, 0.1269]], "relaxed_in": "rVV10", "starting_structure": "a measured one from the Crystallography Open Database"}, "values": {"bulk_modulus_in_GPa": 113, "shear_modulus_in_GPa": 52, "Young's_modulus_in_GPa": 134}, "notes_on_the_results": {"notes": ["Elastic constants in GPa (atoms relaxed under strains of about 1%, x along a and y in the plane of a and b): C₁₁ = 238, C₁₂ = 69.7, C₁₃ = 66.9, C₂₂ = 206, C₂₃ = 69.2, C₃₃ = 185, C₄₄ = 45.8, C₅₅ = 40.7, C₆₆ = 44.3, C₁₅ = −2.4, C₂₅ = −15.8, C₃₅ = −15.7, C₄₆ = −12.0.", "A polycrystal, by Hill's mean: bulk modulus 113 GPa, shear modulus 51.5 GPa, Young's modulus 134 GPa, Poisson's ratio 0.30."]}, "run_times": {"this_calculation": ["The learned potential PET-OMat, finite-difference Hessian to precondition DFT's relaxation, 9 runs (24 atoms): 10 to 16 s each on 4 vCPUs, summing to 1.9 min.", "VASP, rVV10 relaxation in a fixed cell for the elastic constants, 9 runs (24 atoms, 60 k-points): from 6.7 min to 18 min (both of those: 3 steps) on 32 vCPUs, summing to 95 min.", "Together these used 51 vCPU-hours."]}}